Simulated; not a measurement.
{"formula": "LaScO3", "space_group": "Pnma", "property": "orbital make-up of the electronic states", "method": {"name": "r²SCAN, with Löwdin's projections of the states", "program": "our DFT code", "known_error": "In our tests on 61 crystals, our DFT code and VASP agreed within 0.05 eV on a centre and 1 point on a share nine times in ten, but another choice of orbitals often changes a share by 10 to 60% of itself, and typically moves a centre by 0.1 eV, or by 0.3 for an early metal's d and 0.7 for a metal's p."}, "notes": ["Our DFT code projects the states on free atoms' orbitals, made orthogonal by Löwdin's method, and our own script averages over energy, so counts and shares are approximate.", "A shell's centre is the mean energy of the middle 80% of its filled states, over all its element's atoms, and its marks are the means around their 10% and 90% points. Its count includes its share of the bonds, so a formally empty shell has one too.", "What a shell has below the lowest energy that is counted, as in the 2s bands of N, O and F, is left out, so its count can be short.", "Energies are from the valence-band top, and states are counted down to −12 eV. A shell may have gaps between its marks, so its centre is a mean and needn't be a level. Weight in a distant band can pull a mark far out, and the centre too.", "The shares of the highest filled and the lowest empty state are means over any states that are degenerate with them. Those within 0.3 eV can differ, since a flatter band nearby can outweigh that state.", "The rest of the states lies in shells that aren't named, such as most elements' outer s, or in no orbital, as between the atoms. Most metals' empty p shells aren't projected on, so their neighbours' counts and shares take in part of that weight.", "The d shells of La and Sc are wide enough to take in part of the neighbours' states, so their weight in the filled states can be too high.", "The f shell of La is empty in the free atom, so its count is mixed in from other states, and its weight in the filled states depends much on the projection.", "r²SCAN puts the empty f levels of La too low, so their share of the lowest empty states can be too high.", "The remaining notes are on the crystal's structure and ground state.", "The gap in r²SCAN is typically 20 to 30% too narrow, by our tests."], "structure": {"cell": {"a": 5.795, "b": 8.097, "c": 5.678}, "sites": [["La", "4c", 0.0439, 0.25, 0.4891], ["Sc", "4a", 0, 0, 0], ["O", "4c", 0.4678, 0.25, 0.5979], ["O", "8d", 0.2041, 0.5521, 0.7042]], "relaxed_in": "r²SCAN", "starting_structure": "a measured one from the Crystallography Open Database"}, "values": {"filled_shells": {"La 5d": {"electrons_per_atom": 1.2, "centre_eV": -2.07, "lower_mark_eV": -3.0, "upper_mark_eV": -0.8}, "La 4f": {"electrons_per_atom": 0.2, "centre_eV": -1.19, "lower_mark_eV": -2.5, "upper_mark_eV": -0.3}, "Sc 3d": {"electrons_per_atom": 1.2, "centre_eV": -2.09, "lower_mark_eV": -3.0, "upper_mark_eV": -1.0}, "O 2p": {"electrons_per_atom": 4.9, "centre_eV": -1.51, "lower_mark_eV": -2.8, "upper_mark_eV": -0.3}}, "shares_within_0.3_eV_of_the_valence_band_top_percent": {"O 2p": 92, "La 5d": 2, "Sc 3d": 1, "La 4f": 1, "the rest": 3}, "shares_within_0.3_eV_of_the_conduction_band_bottom_percent": {"Sc 3d": 57, "La 4f": 29, "La 5d": 10, "O 2p": 3, "the rest": 1}, "shares_of_the_highest_filled_state_percent": {"O 2p": 95, "La 5d": 2, "La 4f": 1, "the rest": 2}, "shares_of_the_lowest_empty_state_percent": {"Sc 3d": 62, "La 4f": 26, "La 5d": 9, "O 2p": 2, "the rest": 1}}, "ground_state": {"method": "r²SCAN", "program": "our DFT code", "energy_above_hull_meV_per_atom": 0, "magnetic_order": "none"}, "run_times": {"this_property": ["Our DFT code, r²SCAN single point with density of states (20 atoms, 75 k-points, 700-point k-mesh for the density of states): 32 s on 16 vCPUs (Intel Xeon)."]}}